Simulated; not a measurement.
{"series": "Responses to fields and strains: Hf0.5Zr0.5O2 with 2n La on cation sites, n Si on cation sites and n anion vacancies, in a cell of 32 formula units, stress-free", "what_changes": "the number n", "about": "These values are gathered from the members' own records, and the series may have further members that aren't given here. A pair of members is compared in the methods that have both. The methods disagree on it if two put it in opposite orders, each by more than any stated margin, and it's otherwise too close to tell if one is within that margin. Signs are counted likewise. A percentage is null where the mean size is within the margin. Agreement between methods doesn't show that they're right.", "quantities": [{"quantity": "the polar phase's mean static permittivity", "methods_and_checks": ["DFT, for one domain at 0 K, from structures that the learned potential PET-MAD proposed. Each functional has its own relaxations. Against measurements, the static permittivity of stress-free cells in r²SCAN+rVV10 had errors of −31 to +145% (8 values) in HfO2 and its alloys and −11 to +27% (6 values) in ZrO2 and its alloys."], "members": [{"member": "n = 0 (Hf16Zr16O64)", "r²SCAN+rVV10": 22.9, "r²SCAN": 23.6, "PBEsol": 24.2, "LDA": 22.7, "HSE06": 22.7}, {"member": "n = 1 (Zr15Hf14La2SiO63)", "r²SCAN+rVV10": 24.0, "r²SCAN": 25.0, "PBEsol": 25.7, "LDA": 24.4, "HSE06": 24.4}, {"member": "n = 2 (Hf13Zr13La4Si2O62)", "note": "In r²SCAN and HSE06 the polar cell lies 25 to 26% of the way from the pure phase to the monoclinic phase, so its piezoelectric constants can be far from an undistorted one's.", "r²SCAN+rVV10": 25.1, "r²SCAN": 25.6, "PBEsol": 27.0, "LDA": 28.8, "HSE06": 24.8}], "agreement": {"margin": 0.2, "all methods": {"on_each_member's_sign": {"agree": 3, "disagree": 0}, "on_each_pair's_order": {"agree": 3, "disagree": 0}}, "r²SCAN against r²SCAN+rVV10": {"on_each_member's_sign": {"agree": 3, "disagree": 0}, "on_each_pair's_order": {"agree": 3, "disagree": 0}, "mean_difference": 0.733, "mean_absolute_difference_as_percent_of_the_mean_size": 3.1, "mean_absolute_difference_in_changes_between_members_as_percent_of_their_mean_size": 22.7}, "PBEsol against r²SCAN+rVV10": {"on_each_member's_sign": {"agree": 3, "disagree": 0}, "on_each_pair's_order": {"agree": 3, "disagree": 0}, "mean_difference": 1.63, "mean_absolute_difference_as_percent_of_the_mean_size": 6.8, "mean_absolute_difference_in_changes_between_members_as_percent_of_their_mean_size": 27.3}, "LDA against r²SCAN+rVV10": {"on_each_member's_sign": {"agree": 3, "disagree": 0}, "on_each_pair's_order": {"agree": 3, "disagree": 0}, "mean_difference": 1.3, "mean_absolute_difference_as_percent_of_the_mean_size": 6.0, "mean_absolute_difference_in_changes_between_members_as_percent_of_their_mean_size": 177.3}, "HSE06 against r²SCAN+rVV10": {"on_each_member's_sign": {"agree": 3, "disagree": 0}, "on_each_pair's_order": {"agree": 3, "disagree": 0}, "mean_difference": -0.0333, "mean_absolute_difference_as_percent_of_the_mean_size": 1.2, "mean_absolute_difference_in_changes_between_members_as_percent_of_their_mean_size": 31.8}}}, {"quantity": "the polar phase's e33, in C/m²", "methods_and_checks": ["DFT, for one domain at 0 K, from structures that the learned potential PET-MAD proposed. Each functional has its own relaxations. Signs are for an axis along the polarisation, as counted from the fluorite structure. This quantity wasn't checked against measurements in HfO2 or ZrO2."], "members": [{"member": "n = 0 (Hf16Zr16O64)", "r²SCAN+rVV10": -1.52, "r²SCAN": -1.37, "PBEsol": -1.44, "LDA": -1.61, "HSE06": -1.35}, {"member": "n = 1 (Zr15Hf14La2SiO63)", "r²SCAN+rVV10": -1.11, "r²SCAN": -1.01, "PBEsol": -1.05, "LDA": -1.26, "HSE06": -1.04}, {"member": "n = 2 (Hf13Zr13La4Si2O62)", "note": "In r²SCAN and HSE06 the polar cell lies 25 to 26% of the way from the pure phase to the monoclinic phase, so its piezoelectric constants can be far from an undistorted one's.", "r²SCAN": 0.39, "PBEsol": 0.21, "LDA": 0.89, "HSE06": 0.56}]}, {"quantity": "the polar phase's d33 with its plane clamped, in pm/V", "methods_and_checks": ["DFT, for one domain at 0 K, from structures that the learned potential PET-MAD proposed. Each functional has its own relaxations. Signs are for an axis along the polarisation, as counted from the fluorite structure. This quantity wasn't checked against measurements in HfO2 or ZrO2."], "members": [{"member": "n = 0 (Hf16Zr16O64)", "r²SCAN+rVV10": -3.88, "r²SCAN": -3.48, "PBEsol": -3.82, "LDA": -4.16, "HSE06": -3.32}, {"member": "n = 1 (Zr15Hf14La2SiO63)", "r²SCAN+rVV10": -3.29, "r²SCAN": -3.08, "PBEsol": -3.27, "LDA": -3.71, "HSE06": -3.2}, {"member": "n = 2 (Hf13Zr13La4Si2O62)", "note": "In r²SCAN and HSE06 the polar cell lies 25 to 26% of the way from the pure phase to the monoclinic phase, so its piezoelectric constants can be far from an undistorted one's.", "r²SCAN+rVV10": 0.0, "r²SCAN": 1.05, "PBEsol": 0.37, "LDA": 2.88, "HSE06": 1.7}], "agreement": {"margin": 0.05, "all methods": {"on_each_member's_sign": {"agree": 2, "disagree": 0, "too_close_to_tell": 1}, "on_each_pair's_order": {"agree": 3, "disagree": 0}}, "r²SCAN against r²SCAN+rVV10": {"on_each_member's_sign": {"agree": 2, "disagree": 0, "too_close_to_tell": 1}, "on_each_pair's_order": {"agree": 3, "disagree": 0}, "mean_difference": 0.553, "mean_absolute_difference_as_percent_of_the_mean_size": 23.2, "mean_absolute_difference_in_changes_between_members_as_percent_of_their_mean_size": 21.6}, "PBEsol against r²SCAN+rVV10": {"on_each_member's_sign": {"agree": 2, "disagree": 0, "too_close_to_tell": 1}, "on_each_pair's_order": {"agree": 3, "disagree": 0}, "mean_difference": 0.15, "mean_absolute_difference_as_percent_of_the_mean_size": 6.3, "mean_absolute_difference_in_changes_between_members_as_percent_of_their_mean_size": 9.0}, "LDA against r²SCAN+rVV10": {"on_each_member's_sign": {"agree": 2, "disagree": 0, "too_close_to_tell": 1}, "on_each_pair's_order": {"agree": 3, "disagree": 0}, "mean_difference": 0.727, "mean_absolute_difference_as_percent_of_the_mean_size": 49.9, "mean_absolute_difference_in_changes_between_members_as_percent_of_their_mean_size": 85.1}, "HSE06 against r²SCAN+rVV10": {"on_each_member's_sign": {"agree": 2, "disagree": 0, "too_close_to_tell": 1}, "on_each_pair's_order": {"agree": 3, "disagree": 0}, "mean_difference": 0.783, "mean_absolute_difference_as_percent_of_the_mean_size": 32.8, "mean_absolute_difference_in_changes_between_members_as_percent_of_their_mean_size": 41.5}}}, {"quantity": "the tetragonal phase's mean static permittivity", "methods_and_checks": ["DFT, for one domain at 0 K, from structures that the learned potential PET-MAD proposed. Each functional has its own relaxations. Against measurements, the static permittivity of stress-free cells in r²SCAN+rVV10 had errors of −31 to +145% (8 values) in HfO2 and its alloys and −11 to +27% (6 values) in ZrO2 and its alloys."], "members": [{"member": "n = 0 (Hf16Zr16O64)", "r²SCAN+rVV10": 60.2, "r²SCAN": 77.3, "PBEsol": 63.4, "LDA": 46.2, "HSE06": 62.9}, {"member": "n = 1 (Zr15Hf14La2SiO63)", "note": "In r²SCAN+rVV10, r²SCAN, PBEsol and HSE06 the tetragonal cell has distorted with the cell's own period, and only 67 to 79% of the Hf and Zr that could have eight bonds keep them. That can halve its permittivity.", "r²SCAN+rVV10": 40.1, "r²SCAN": 41.3, "PBEsol": 40.7, "LDA": 34.6, "HSE06": 35.8}, {"member": "n = 2 (Hf13Zr13La4Si2O62)", "note": "In every method the tetragonal cell has distorted with the cell's own period, and only 36 to 46% of the Hf and Zr that could have eight bonds keep them. That can halve its permittivity.", "r²SCAN+rVV10": 26.4, "r²SCAN": 27.6, "PBEsol": 27.0, "LDA": 25.0, "HSE06": 26.5}], "agreement": {"margin": 0.5, "all methods": {"on_each_member's_sign": {"agree": 3, "disagree": 0}, "on_each_pair's_order": {"agree": 3, "disagree": 0}}, "r²SCAN against r²SCAN+rVV10": {"on_each_member's_sign": {"agree": 3, "disagree": 0}, "on_each_pair's_order": {"agree": 3, "disagree": 0}, "mean_difference": 6.5, "mean_absolute_difference_as_percent_of_the_mean_size": 15.4, "mean_absolute_difference_in_changes_between_members_as_percent_of_their_mean_size": 47.0}, "PBEsol against r²SCAN+rVV10": {"on_each_member's_sign": {"agree": 3, "disagree": 0}, "on_each_pair's_order": {"agree": 3, "disagree": 0}, "mean_difference": 1.47, "mean_absolute_difference_as_percent_of_the_mean_size": 3.5, "mean_absolute_difference_in_changes_between_members_as_percent_of_their_mean_size": 7.7}, "LDA against r²SCAN+rVV10": {"on_each_member's_sign": {"agree": 3, "disagree": 0}, "on_each_pair's_order": {"agree": 3, "disagree": 0}, "mean_difference": -6.97, "mean_absolute_difference_as_percent_of_the_mean_size": 16.5, "mean_absolute_difference_in_changes_between_members_as_percent_of_their_mean_size": 37.3}, "HSE06 against r²SCAN+rVV10": {"on_each_member's_sign": {"agree": 3, "disagree": 0}, "on_each_pair's_order": {"agree": 3, "disagree": 0}, "mean_difference": -0.5, "mean_absolute_difference_as_percent_of_the_mean_size": 5.6, "mean_absolute_difference_in_changes_between_members_as_percent_of_their_mean_size": 20.7}}}, {"quantity": "the monoclinic phase's mean static permittivity", "methods_and_checks": ["DFT, for one domain at 0 K, from structures that the learned potential PET-MAD proposed. Each functional has its own relaxations. Against measurements, the static permittivity of stress-free cells in r²SCAN+rVV10 had errors of −31 to +145% (8 values) in HfO2 and its alloys and −11 to +27% (6 values) in ZrO2 and its alloys."], "members": [{"member": "n = 0 (Hf16Zr16O64)", "r²SCAN+rVV10": 18.5, "r²SCAN": 18.8, "PBEsol": 19.4, "LDA": 18.5, "HSE06": 18.1}, {"member": "n = 1 (Zr15Hf14La2SiO63)", "r²SCAN+rVV10": 20.2, "r²SCAN": 19.9, "PBEsol": 20.2, "LDA": 20.6, "HSE06": 19.0}, {"member": "n = 2 (Hf13Zr13La4Si2O62)", "r²SCAN+rVV10": 19.4, "r²SCAN": 20.0, "PBEsol": 20.4, "LDA": 19.2}], "agreement": {"margin": 0.2, "all methods": {"on_each_member's_sign": {"agree": 3, "disagree": 0}, "on_each_pair's_order": {"agree": 2, "disagree": 0, "too_close_to_tell": 1}}, "r²SCAN against r²SCAN+rVV10": {"on_each_member's_sign": {"agree": 3, "disagree": 0}, "on_each_pair's_order": {"agree": 2, "disagree": 0, "too_close_to_tell": 1}, "mean_difference": 0.2, "mean_absolute_difference_as_percent_of_the_mean_size": 2.1, "mean_absolute_difference_in_changes_between_members_as_percent_of_their_mean_size": 52.9}, "PBEsol against r²SCAN+rVV10": {"on_each_member's_sign": {"agree": 3, "disagree": 0}, "on_each_pair's_order": {"agree": 2, "disagree": 0, "too_close_to_tell": 1}, "mean_difference": 0.633, "mean_absolute_difference_as_percent_of_the_mean_size": 3.3, "mean_absolute_difference_in_changes_between_members_as_percent_of_their_mean_size": 58.8}, "LDA against r²SCAN+rVV10": {"on_each_member's_sign": {"agree": 3, "disagree": 0}, "on_each_pair's_order": {"agree": 3, "disagree": 0}, "mean_difference": 0.0667, "mean_absolute_difference_as_percent_of_the_mean_size": 1.0, "mean_absolute_difference_in_changes_between_members_as_percent_of_their_mean_size": 35.3}, "HSE06 against r²SCAN+rVV10": {"on_each_member's_sign": {"agree": 2, "disagree": 0}, "on_each_pair's_order": {"agree": 1, "disagree": 0}, "mean_difference": -0.8, "mean_absolute_difference_as_percent_of_the_mean_size": 4.1, "mean_absolute_difference_in_changes_between_members_as_percent_of_their_mean_size": 47.1}}}]}